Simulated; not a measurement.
{"material": "amorphous SiO₂/largely crystalline HfO₂ with an oxide layer of 50% Lu and 50% Yb", "family": "dipole layers between amorphous silica and largely crystalline hafnia", "design": {"dopant": "Lu", "codopant": "Yb", "share": 50}, "added_cations_1e14_per_cm2": {"Lu": 3.63, "Yb": 3.63}, "method": "Learned potentials made this structure. NEP89 quenched the two films, and PET-MAD relaxed them, and then, with every mass set to 25 u, melted the middle of the stack at 5000 K, held it at 3200 K for 4.5 ps, cooled it to 1400 K in 9 ps and then to 100 K, and relaxed it. r²SCAN in VASP at 420 eV (PAW, Γ point, dipole correction) then relaxed it for up to 12 steps, towards 0.12 eV/Å. Atoms tagged 0 stayed where the potentials put them, and those tagged 2 moved as one body. A threshold shift is the vacuum step of a blank, which is the same stack with a layer of HfO₂, less this stack's. The learned potential is poor for open 4f shells, so it melted Lu in place of Yb, and only the DFT relaxation tells the two apart. There Yb is trivalent, with its 4f electrons held in the core, so their levels are left out of the gap. Our DFT code has no PAW file of Eu, Gd or Yb with 4f in the core, so VASP calculated these cells. The undoped ones are our DFT code's.", "check_against_measurements": "This method missed its check: for six elements, differences between mean shifts were 0.32 V off, where 0.25 was allowed and predicting no change gives 0.44. That supports a large change's direction, and not its size. The other quantities are unchecked. No measured shift was compared for Lu. No measured shift was compared for Yb.", "limits": "There is no silicon channel, gate metal or fixed charge, and the layer was put at the interface by hand. The potentials have no explicit long-range electrostatics. PET-MAD's energies favour large dipoles more than r²SCAN's do, so it probably exaggerates differences between layers. The slab's free faces can set its gap. The melt's height is fixed by an assumed volume for each oxide, which the added thickness mostly repeats.", "note": "This is one small glass. Its step scatters from glass to glass by 0.6 to 1.2 V, depending on the layer, so only the mean of many is a prediction. A state's shares are of its weight inside VASP's PAW spheres, and another division would give other shares.", "zero_of_the_shifts": "The blank only adds HfO₂ to HfO₂, which should shift nothing, yet its vacuum step lies 0.26 ± 0.05 V from that of the stack with no layer, for an unknown cause. So the zero of these shifts is unsure by about that much, and those from the blank were mostly more negative than the measured ones.", "threshold_shift_of_all_cells_V": {"mean": -0.288, "standard_error": 0.083, "cells": 128, "mean_from_the_stack_with_no_layer": -0.023}, "r2SCAN": {"vacuum_step_hafnia_less_silica_eV": -0.674, "slab_gap_eV": 4.316, "highest_filled_state_shares": {"O": 0.94, "Si": 0.0, "Hf": 0.06, "Yb": 0.0, "Lu": 0.0}, "lowest_empty_state_shares": {"O": 0.28, "Si": 0.06, "Hf": 0.53, "Yb": 0.07, "Lu": 0.07}, "threshold_shift_V": -0.353, "largest_force_left_eV_per_angstrom": 0.234, "dopants": {"Lu": {"effective_coordination_number": 5.12, "oxygen_bond_angstrom": 2.19, "share_of_its_oxygens_on_Si": 0.28, "share_of_its_oxygens_on_Hf": 0.67}, "Yb": {"effective_coordination_number": 5.26, "oxygen_bond_angstrom": 2.208, "share_of_its_oxygens_on_Si": 0.23, "share_of_its_oxygens_on_Hf": 0.82}}, "Si_O_Si_bridges": 43, "oxygens_on_one_Si": 10, "O_O_bonds": 0}, "structure_from_the_learned_potentials": {"cell_angstrom": [10.5, 10.5, 29.0], "elements": "O Si O Si O O O O O O Si O Si O O O O Si O Si O O O Si O O Si O O O O Si Si Si O O Si O Si O O O O O O O Si Si Si O Si O Si Si O Si O O O O Si O Si Si O O O O O O Si O O Hf O O O O O O O Hf O O Hf O O Hf Hf Hf Hf O O O O O Hf O O O O O Hf O Hf Hf Hf O Hf O Hf Hf O O O Hf O Hf Hf O O O O Hf O O O O O O Hf O O Hf O O Hf O O Hf Hf O O O O Yb Yb Lu Lu O O O Lu Yb O O O O O Lu Yb O O O", "tags": "10001100010110110101101110011001111100011100111000100111100001000000010011211212221112221112221121211221212112211211211221221222211222112112221111111111111111111111", "positions_angstrom": [[1.324, 2.665, 10.646], [8.499, 0.38, 6.484], [6.005, 5.307, 8.076], [9.253, 5.872, 7.019], [6.076, 10.396, 18.285], [7.045, 3.368, 9.74], [2.183, 1.842, 8.265], [8.112, 10.235, 7.927], [0.698, 2.908, 6.344], [8.777, 3.939, 11.439], [9.8, 2.844, 7.191], [8.078, 6.586, 10.668], [0.976, 1.727, 9.417], [5.594, 0.103, 7.458], [8.592, 5.967, 13.086], [6.141, 10.097, 12.311], [1.512, 9.627, 7.933], [5.068, 9.398, 13.33], [10.091, 1.973, 8.528], [8.305, 7.836, 9.514], [4.509, 4.285, 9.914], [7.318, 10.379, 5.472], [6.151, 0.688, 9.927], [4.237, 5.097, 11.268], [4.286, 1.504, 11.789], [7.854, 5.862, 6.187], [1.434, 7.113, 6.17], [10.027, 10.223, 12.528], [3.811, 9.069, 12.333], [1.994, 0.681, 5.904], [9.397, 4.352, 7.558], [9.749, 10.428, 10.926], [0.1, 0.266, 13.978], [1.446, 5.758, 12.119], [4.754, 10.444, 14.504], [5.628, 7.996, 13.944], [5.011, 2.874, 6.269], [5.503, 6.865, 5.969], [4.252, 7.87, 5.977], [6.9, 8.669, 9.197], [2.901, 8.431, 9.875], [0.627, 0.278, 10.142], [9.069, 6.907, 8.282], [4.816, 9.271, 5.261], [9.217, 8.989, 10.293], [4.469, 6.737, 11.206], [7.91, 2.667, 10.95], [2.5, 8.381, 8.325], [2.096, 2.129, 6.66], [8.59, 2.023, 6.462], [3.302, 7.928, 11.344], [5.71, 4.23, 5.688], [5.738, 3.947, 8.952], [9.053, 5.542, 11.606], [8.767, 1.271, 10.745], [5.766, 0.978, 11.514], [0.11, 5.738, 11.226], [1.685, 7.072, 7.789], [0.053, 6.23, 6.051], [9.991, 10.393, 6.178], [1.025, 9.971, 6.403], [5.239, 4.664, 12.44], [6.66, 10.376, 8.639], [6.28, 5.552, 6.475], [3.852, 8.416, 7.443], [5.303, 1.534, 5.387], [3.381, 3.003, 6.235], [5.571, 2.79, 7.814], [1.128, 8.597, 5.575], [2.682, 4.776, 11.592], [5.718, 0.02, 5.834], [2.946, 6.941, 5.484], [9.785, 5.252, 17.945], [8.709, 1.916, 16.416], [6.312, 9.291, 21.919], [2.65, 2.668, 17.84], [7.959, 2.144, 18.431], [6.309, 4.044, 21.921], [5.76, 5.808, 17.711], [8.062, 3.718, 23.732], [8.061, 8.969, 23.732], [4.559, 5.158, 22.214], [1.261, 0.189, 19.952], [7.59, 0.08, 16.273], [7.883, 8.758, 17.329], [9.81, 9.292, 21.916], [1.068, 1.276, 23.679], [8.06, 10.407, 22.206], [2.206, 5.284, 15.336], [4.268, 9.246, 18.511], [5.471, 0.39, 16.302], [9.813, 1.317, 21.725], [4.562, 1.276, 23.679], [2.808, 4.045, 21.921], [9.567, 1.282, 14.714], [0.61, 9.691, 15.088], [4.562, 10.406, 22.207], [3.044, 3.224, 14.373], [1.058, 3.716, 23.739], [10.465, 1.722, 17.36], [4.169, 4.829, 15.902], [6.311, 6.568, 21.73], [2.81, 7.822, 23.311], [7.974, 5.398, 20.109], [2.81, 2.569, 23.306], [2.772, 1.527, 19.607], [9.811, 2.571, 23.307], [4.807, 2.43, 19.389], [9.206, 5.598, 16.061], [1.056, 8.969, 23.733], [1.06, 5.156, 22.214], [1.045, 4.135, 18.334], [2.493, 8.143, 18.399], [2.813, 1.322, 21.719], [8.479, 3.784, 15.813], [2.939, 6.545, 19.602], [4.556, 3.716, 23.735], [6.28, 6.381, 19.592], [5.193, 6.722, 15.919], [9.814, 4.041, 21.92], [8.053, 1.279, 23.676], [1.035, 2.811, 19.811], [1.067, 6.528, 23.683], [1.059, 10.408, 22.206], [7.581, 7.829, 19.074], [2.815, 6.572, 21.727], [2.809, 9.296, 21.924], [9.81, 6.568, 21.729], [8.062, 6.528, 23.685], [6.78, 2.176, 12.034], [6.533, 1.323, 19.559], [6.309, 1.318, 21.72], [4.562, 8.965, 23.732], [6.311, 7.82, 23.311], [8.123, 0.158, 20.153], [3.162, 7.123, 15.649], [9.811, 7.824, 23.308], [4.511, 5.201, 20.034], [3.552, 0.179, 17.175], [6.308, 2.57, 23.304], [8.062, 5.158, 22.212], [4.561, 6.525, 23.689], [4.693, 7.722, 19.739], [4.229, 0.014, 20.072], [1.245, 5.233, 13.593], [6.546, 6.422, 12.856], [1.213, 8.324, 16.549], [5.19, 3.629, 14.496], [1.807, 1.931, 15.895], [1.429, 1.205, 13.743], [1.052, 5.666, 19.961], [5.56, 2.36, 16.226], [2.486, 2.389, 12.365], [4.512, 3.952, 17.924], [6.25, 5.518, 14.682], [2.688, 5.289, 18.021], [5.521, 8.545, 16.872], [9.827, 8.455, 17.782], [1.02, 3.918, 16.233], [9.933, 1.261, 19.517], [9.542, 6.754, 19.507], [0.511, 6.486, 15.817], [7.911, 7.122, 16.207], [2.019, 7.261, 12.038]]}, "structure_after_r2SCAN": {"cell_angstrom": [10.5, 10.5, 29.0], "elements": "O Si O Si O O O O O O Si O Si O O O O Si O Si O O O Si O O Si O O O O Si Si Si O O Si O Si O O O O O O O Si Si Si O Si O Si Si O Si O O O O Si O Si Si O O O O O O Si O O Hf O O O O O O O Hf O O Hf O O Hf Hf Hf Hf O O O O O Hf O O O O O Hf O Hf Hf Hf O Hf O Hf Hf O O O Hf O Hf Hf O O O O Hf O O O O O O Hf O O Hf O O Hf O O Hf Hf O O O O Yb Yb Lu Lu O O O Lu Yb O O O O O Lu Yb O O O", "tags": "10001100010110110101101110011001111100011100111000100111100001000000010011211212221112221112221121211221212112211211211221221222211222112112221111111111111111111111", "positions_angstrom": [[1.268, 2.778, 10.575], [8.499, 0.38, 6.484], [6.005, 5.307, 8.076], [9.253, 5.872, 7.019], [5.782, 10.543, 18.034], [7.032, 3.415, 9.767], [2.183, 1.842, 8.265], [8.112, 10.235, 7.927], [0.698, 2.908, 6.344], [8.689, 3.99, 11.529], [9.8, 2.844, 7.191], [8.029, 6.631, 10.695], [0.97, 1.758, 9.408], [5.594, 0.103, 7.458], [8.589, 6.057, 13.132], [6.024, 10.126, 12.196], [1.512, 9.627, 7.933], [4.917, 9.497, 13.211], [10.091, 1.973, 8.528], [8.287, 7.848, 9.493], [4.463, 4.333, 9.822], [7.318, 10.379, 5.472], [6.173, 0.744, 9.881], [4.202, 5.169, 11.159], [4.204, 1.568, 11.606], [7.854, 5.862, 6.187], [1.434, 7.113, 6.17], [9.893, 10.164, 12.465], [3.634, 9.167, 12.27], [1.994, 0.681, 5.904], [9.397, 4.352, 7.558], [9.705, 10.456, 10.875], [-0.152, 0.467, 13.828], [1.387, 5.74, 12.004], [4.592, 10.585, 14.325], [5.465, 8.079, 13.789], [5.011, 2.874, 6.269], [5.503, 6.865, 5.969], [4.252, 7.87, 5.977], [6.87, 8.675, 9.185], [2.824, 8.457, 9.869], [0.617, 0.324, 10.157], [9.069, 6.907, 8.282], [4.816, 9.271, 5.261], [9.198, 9.023, 10.212], [4.403, 6.818, 11.158], [7.875, 2.696, 10.987], [2.5, 8.381, 8.325], [2.096, 2.129, 6.66], [8.59, 2.023, 6.462], [3.197, 7.966, 11.333], [5.71, 4.23, 5.688], [5.738, 3.947, 8.952], [9.01, 5.584, 11.629], [8.744, 1.325, 10.733], [5.69, 1.035, 11.432], [0.033, 5.776, 11.137], [1.685, 7.072, 7.789], [0.053, 6.23, 6.051], [9.991, 10.393, 6.178], [1.025, 9.971, 6.403], [5.238, 4.746, 12.299], [6.66, 10.376, 8.639], [6.28, 5.552, 6.475], [3.852, 8.416, 7.443], [5.303, 1.534, 5.387], [3.381, 3.003, 6.235], [5.571, 2.79, 7.814], [1.128, 8.597, 5.575], [2.649, 4.837, 11.439], [5.718, 0.02, 5.834], [2.946, 6.941, 5.484], [9.541, 5.424, 17.478], [8.441, 2.128, 16.117], [6.012, 9.452, 21.535], [2.404, 2.867, 17.568], [7.715, 2.323, 18.118], [6.01, 4.205, 21.536], [5.485, 5.966, 17.395], [7.763, 3.879, 23.347], [7.762, 9.13, 23.348], [4.26, 5.319, 21.83], [0.96, 0.33, 19.582], [7.334, 0.26, 16.048], [7.639, 8.941, 17.053], [9.511, 9.453, 21.531], [0.769, 1.436, 23.295], [7.761, 10.568, 21.822], [1.981, 5.5, 15.228], [3.964, 9.388, 18.189], [5.263, 0.591, 16.107], [9.514, 1.478, 21.34], [4.263, 1.436, 23.294], [2.508, 4.206, 21.537], [9.151, 1.382, 14.402], [0.483, 10.07, 15.037], [4.263, 10.567, 21.822], [3.121, 3.001, 14.252], [0.759, 3.877, 23.355], [10.195, 1.986, 17.043], [3.96, 5.019, 15.54], [6.012, 6.729, 21.345], [2.511, 7.983, 22.926], [7.674, 5.538, 19.733], [2.511, 2.73, 22.922], [2.485, 1.655, 19.258], [9.512, 2.732, 22.923], [4.549, 2.566, 19.048], [8.907, 5.804, 15.545], [0.757, 9.13, 23.349], [0.761, 5.317, 21.829], [0.711, 4.234, 17.949], [2.184, 8.314, 18.109], [2.514, 1.483, 21.334], [8.235, 3.955, 15.433], [2.623, 6.677, 19.226], [4.257, 3.877, 23.35], [5.999, 6.554, 19.247], [4.966, 6.909, 15.659], [9.514, 4.202, 21.536], [7.754, 1.44, 23.292], [0.729, 2.938, 19.455], [0.768, 6.689, 23.298], [0.76, 10.569, 21.821], [7.302, 7.958, 18.733], [2.516, 6.733, 21.342], [2.51, 9.457, 21.54], [9.511, 6.728, 21.345], [7.763, 6.688, 23.3], [6.709, 2.19, 12.026], [6.288, 1.512, 19.229], [6.01, 1.479, 21.336], [4.263, 9.126, 23.348], [6.012, 7.98, 22.927], [7.852, 0.314, 19.781], [2.937, 7.351, 15.442], [9.512, 7.985, 22.924], [4.19, 5.347, 19.639], [3.278, 0.418, 16.905], [6.009, 2.731, 22.92], [7.763, 5.318, 21.827], [4.262, 6.686, 23.304], [4.388, 7.853, 19.362], [3.906, 0.15, 19.731], [1.202, 5.086, 13.426], [6.477, 6.544, 12.741], [0.965, 8.478, 16.282], [5.113, 3.755, 14.336], [1.742, 2.001, 15.645], [1.104, 1.46, 13.508], [0.763, 5.777, 19.586], [5.471, 2.55, 16.067], [2.434, 2.466, 12.278], [4.227, 4.118, 17.624], [6.153, 5.661, 14.529], [2.339, 5.484, 17.573], [5.25, 8.729, 16.594], [9.569, 8.604, 17.491], [0.866, 3.999, 15.891], [9.663, 1.406, 19.159], [9.263, 6.84, 19.101], [0.256, 6.672, 15.433], [7.695, 7.373, 15.855], [1.944, 7.252, 12.03]]}, "run_times": ["melt and quench of 2 cells with the learned potential PET-MAD, 64 runs (164 atoms): 2,031 to 5,452 s each on 4 vCPUs (AMD EPYC, Intel Xeon).", "r²SCAN relaxation in VASP, 128 runs (164 atoms): 2,058 to 8,592 s each on 16 vCPUs (AMD EPYC, Intel Xeon).", "HSE06 single point in VASP, 4 runs (164 atoms): 1,301 to 2,022 s each on 16 vCPUs (AMD EPYC, Intel Xeon)."]}